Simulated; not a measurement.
{"formula": "Cs3VO(CO3)(O2)2", "space_group": "Cm", "property": "effective masses", "method": {"name": "r²SCAN without spin–orbit coupling or phonons, as the bare bands' conductivity masses, averaged over each edge's carriers at 300 K", "program": "The DFT code and BoltzTraP2 26.3.1"}, "notes": ["A carrier's mass is the harmonic mean over directions.", "The distance to the next band is the least at one k-point, among the states within 0.1 eV of the edge.", "A density-of-states mass gives the effective density of states at 300 K, and can lie under the conductivity mass where a band isn't parabolic.", "Values are capped at 50 mₑ. A heavier mass is only rough, and the interpolation's noise can make it far too light.", "Coordinates of k are in the reciprocal axes of the conventional cell.", "The remaining notes are on the crystal's structure and ground state.", "In a chromate or an alkali metal's vanadate, the gap in r²SCAN can be too wide, as four were by 15 to 23% in our tests."], "caution": "Some of these results are doubtful; see the notes after them.", "structure": {"cell": {"a": 9.45, "b": 10.113, "c": 6.18, "beta": 123.3}, "sites": [["Cs", "2a", 0, 0, 0], ["Cs", "4b", 0.0321, 0.2808, 0.5468], ["V", "2a", 0.4038, 0, 0.9144], ["C", "2a", 0.7264, 0, 0.2418], ["O", "2a", 0.3001, 0, 0.6001], ["O", "2a", 0.634, 0, 0.3353], ["O", "2a", 0.6404, 0, 0.9857], ["O", "2a", 0.8855, 0, 0.3765], ["O", "4b", 0.2978, 0.127, -0.003], ["O", "4b", 0.4258, 0.1896, 0.9728]], "relaxed_in": "r²SCAN", "starting_structure": "a measured one from the Crystallography Open Database"}, "values": {"electron_mass_mₑ": 9.7, "electron_masses_by_direction_mₑ": {"along b": 7.6, "at 13° from a": 10, "at 13° from the normal to the ab plane": 12}, "electron_density_of_states_mass_mₑ": 6.5, "effective_density_of_conduction_states_at_300_K_per_cm3": 4.1e+20, "conduction_bottom_at": "zone-boundary point k = (1, 0, −0.5)", "distance_to_the_next_conduction_band_eV": 0.24, "hole_mass_mₑ": 28, "hole_masses_by_direction_mₑ": {"at 9° from the normal to the ab plane": 16, "along b": 32, "at 9° from a": "over 50"}, "hole_density_of_states_mass_mₑ": 20, "effective_density_of_valence_states_at_300_K_per_cm3": 2.3e+21, "valence_top_at": "zone-boundary point k = (0, 1, 0)", "distance_to_the_next_valence_band_eV": 0.26}, "ground_state": {"method": "r²SCAN", "program": "dft", "energy_above_hull_meV_per_atom": 48, "magnetic_order": "none"}, "notes_on_the_results": {"notes": ["Holes, whose edge lies at the zone-boundary point k = (0, 1, 0): 16.0 mₑ at 9° from the normal to the ab plane, 32.2 along b and 78 at 9° from a, with a harmonic mean of 28.2. Their density-of-states mass, with all bands and valleys, is 20.4 mₑ. At the edge's own wavevector, the next band lies 0.34 eV lower. Among the states within 0.1 eV of the edge, that vertical distance falls to about 0.26 eV."], "on_the_method": {"known_error": "We have no test on bands as narrow as its electrons' and holes', whose masses depend strongly on the functional, and whose real carriers often hop as small polarons."}}, "run_times": {"this_property": ["r²SCAN single point with band energies, 4 runs (13 atoms, 36 k-points): from 10 s (bands at 72 k-points) to 25 s (bands at 320 k-points) on 16 vCPUs (AMD EPYC), summing to 68 s.", "BoltzTraP2, band interpolation and Boltzmann transport (13 atoms, 4 bands, 169 irreducible k-points): 4 s on 4 vCPUs (Intel Xeon).", "Together these used 18 vCPU-minutes."]}}